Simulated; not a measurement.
{"formula": "Cs2CeInCl6", "space_group": "Pmmn", "property": "orbital make-up of the electronic states", "method": {"name": "r²SCAN+U (U = 1 eV on Ce), with Löwdin's projections of the states", "program": "dft", "known_error": "We haven't tested it with a U on an f shell, and without a U another choice of orbitals often changes a share by 10 to 60% of itself, and typically moves a centre by 0.1 eV, or by 0.3 for an early metal's d and 0.7 for a metal's p."}, "notes": ["The DFT code projects the states on free atoms' orbitals, made orthogonal by Löwdin's method, and our own script averages over energy, so counts and shares are approximate.", "A shell's centre is the mean energy of the middle 80% of its filled states, over all its element's atoms, and its marks are the means around their 10% and 90% points. Its count includes its share of the bonds, so a formally empty shell has one too.", "Energies are from the valence-band top, and states are counted down to −12 eV, or −17 for Cs 5p, Ce 5d, In 5s, In 5p and Cl 3p. A shell may have gaps between its marks, so its centre is a mean and needn't be a level. Weight in a distant band can pull a mark far out, and the centre too.", "The U lowers the filled states of the shell that it acts on and raises the empty ones, so these figures depend on its size.", "The shares of the highest filled and the lowest empty state are means over any states that are degenerate with them. Those within 0.3 eV can differ, since a flatter band nearby can outweigh that state.", "The rest of the states lies in shells that aren't named, such as most elements' outer s, or in no orbital, as between the atoms. Most metals' empty p shells aren't projected on, so their neighbours' counts and shares take in part of that weight.", "The empty d shell of Cs isn't projected on, so the other atoms' shares take in part of that weight.", "The d shell of Ce is wide enough to take in part of the neighbours' states, so its weight in the filled states can be too high.", "These states are calculated without spin–orbit coupling, which would split Ce 4f, Cs 5p and In 5p.", "The remaining notes are on the crystal's structure and ground state.", "In our tests on UO₂, CeO₂ and CeF₃, the gap in r²SCAN+U was about 1 to 3 eV too narrow (against the measured gaps in Chen and Kaltsoyannis, J. Phys. Chem. C 126, 11426, 2022; Lukens et al., Chemical Science, 2023; and Itoh et al., Journal of Luminescence, 2009).", "r²SCAN+U can choose the wrong magnetic order, or give one to a crystal that really has none."], "caution": "The crystal's structure or ground state is in some doubt; see the notes after the results.", "values": {"filled_shells": {"Cs 5p": {"electrons_per_atom": 6.0, "centre_eV": -8.43, "lower_mark_eV": -8.5, "upper_mark_eV": -8.4}, "Ce 5d": {"electrons_per_atom": 1.6, "centre_eV": null, "lower_mark_eV": null, "upper_mark_eV": -2.9}, "Ce 4f": {"electrons_per_atom": 1.2, "centre_eV": -0.2, "lower_mark_eV": -2.5, "upper_mark_eV": 0.0}, "In 5s": {"electrons_per_atom": 1.9, "centre_eV": -2.5, "lower_mark_eV": -5.1, "upper_mark_eV": -0.8}, "In 5p": {"electrons_per_atom": 0.7, "centre_eV": null, "lower_mark_eV": null, "upper_mark_eV": -3.0}, "Cl 3p": {"electrons_per_atom": 5.5, "centre_eV": -3.1, "lower_mark_eV": -4.0, "upper_mark_eV": -2.5}}, "shares_within_0.3_eV_of_the_valence_band_top_percent": {"Ce 4f": 100}, "shares_within_0.3_eV_of_the_conduction_band_bottom_percent": {"Ce 4f": 95, "Cl 3p": 3, "In 5p": 1, "the rest": 1}, "shares_of_the_highest_filled_state_percent": {"Ce 4f": 100}, "shares_of_the_lowest_empty_state_percent": {"Ce 4f": 95, "In 5p": 3, "Cl 3p": 1, "the rest": 1}, "other_spins_edge_below_the_valence_band_top_eV": 0.62, "other_spins_edge_above_the_conduction_band_bottom_eV": 0.84, "top_and_bottom_have_opposite_spins": false}, "structure": {"origin_choice": 2, "cell": {"a": 7.849, "b": 11.473, "c": 8.686}, "sites": [["Cs", "4e", 0.25, 0.5259, 0.2032], ["Ce", "2a", 0.25, 0.25, 0.7854], ["In", "2b", 0.25, 0.75, 0.7178], ["Cl", "4e", 0.25, 0.0101, 0.7998], ["Cl", "4f", 0.0066, 0.25, 0.0181], ["Cl", "4f", 0.5109, 0.25, 0.5778]], "relaxed_in": "r²SCAN+U (U = 1 eV on Ce)", "starting_structure": "a calculated one from the Alexandria database"}, "ground_state": {"method": "r²SCAN+U", "program": "dft", "energy_above_hull_meV_per_atom": 48, "magnetic_order": "ferromagnetic", "kind_of_order_is_decided_in_this_method": false}, "notes_on_the_results": {"notes": ["Part of Ce 5d lies far down, among the s bands, which pull its lower mark down to −15.4 eV, and can pull its centre too, which comes out at −5.21 eV, so neither is given as a value.", "Part of In 5p lies far down, among the s bands, which pull its lower mark down to −15.2 eV, and can pull its centre too, which comes out at −5.80 eV, so neither is given as a value.", "The highest energy at which Cs 5p holds most of the states is −8.36 eV, and the next band begins 3.15 eV above that.", "The remaining notes are on the crystal's structure and ground state.", "The magnetic order is undecided, since the lowest states are too close to rank with confidence. The spins lie 7.8 Å or more apart and hardly couple, so they would be paramagnetic at all but the lowest temperatures.", "The electrons with a U may settle in several states, and this is the lowest that a search found in this cell."]}, "run_times": {"this_property": ["r²SCAN+U single point with density of states (20 atoms, 36 k-points, 245-point k-mesh for the density of states, spin-polarised): 3.0 min on 16 vCPUs (Intel Xeon)."]}}